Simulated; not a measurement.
{"formula": "Y4IrIn", "space_group": "F-43m", "property": "magnetic ground state among collinear orders", "method": {"name": "r²SCAN", "program": "dft", "known_error": "On metals with no moment on V to Ni or in an f shell in our tests, it told rightly whether a magnet has a net moment or is an antiferromagnet in 4 of 7, gave moments to 7 of 18 that have no magnetic order, and made weak magnets' moments several times too large. Its competing phases and elements may have used one too. Put on one zero, their energies agreed within 0.13 meV per atom in nine of ten, but about one magnetic run in fifty ended in another state."}, "notes": ["The values with spin–orbit coupling rest on a further run, with no atom moved and the spins started along c. All the others leave it out.", "This is the lowest state found from eight collinear starts.", "r²SCAN can give a metal moments that are too large, or that the real one lacks, and can choose the wrong order."], "caution": "Some of these results are doubtful; see the notes after them.", "structure": {"cell": {"a": 13.688}, "sites": [["Y", "16e", 0.0987, 0.0987, 0.0987], ["Y", "24f", 0.3093, 0, 0], ["Y", "24g", 0.5581, 0.25, 0.25], ["Ir", "16e", 0.8907, 0.8907, 0.8907], ["In", "16e", 0.333, 0.333, 0.333]], "relaxed_in": "r²SCAN", "starting_structure": "a calculated one from the Materials Project"}, "values": {"magnetic_order": "ferromagnetic", "kind_of_order_is_decided_in_this_method": false, "net_moment_μB_per_formula_unit": 0.25, "magnetisation_T": 0.018, "spin_polarisation_at_fermi_level_percent": -3, "with_spin_orbit": {"net_spin_moment_μB_per_formula_unit": 0.1}, "without_it_on_the_same_k_points": {"net_spin_moment_μB_per_formula_unit": 0.17}}, "ground_state": {"method": "r²SCAN", "program": "dft", "energy_above_hull_meV_per_atom": 7}, "notes_on_the_results": {"notes": ["A first run with spin–orbit coupling lost most or all of the spin moments, or their order. So the values with the coupling are from a repeat from larger moments, which ended with a slightly lower free energy. The two states lie too close for this k-mesh and smearing to rank, so the coupling may yet remove the moments. On the same coarse k-mesh, a run without the coupling has 66% of the ground state's net moment, so these runs can't show what the coupling does to the ground state's own moments. The first runs, with the coupling and without it, were on the DFT code, and the repeats on 0.2.0.", "Its moments are too faint for the states to be ranked, so the kind of order isn't decided.", "The polarisation is averaged over about 0.1 eV, and is negative since it favours the minority spin.", "The moment lies between the atoms."]}}